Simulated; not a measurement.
{"formula": "GdIn3", "space_group": "Pm-3m", "property": "electric field gradients and quadrupole couplings", "method": {"name": "r²SCAN", "program": "dft", "known_error": "In our tests on 74 crystals, none a known magnet or with a U, 83 quadrupole couplings lay typically 10% from the measured ones, but small ones can be far off, and in four salts with nearly degenerate d orbitals Fe's Mössbauer splittings were mostly 1.6 to 3 times too large."}, "notes": ["The gradients are for atoms at rest. Vzz is the tensor's principal value of largest size. A coupling is the size of eQVzz/h, for the isotope's tabulated quadrupole moment Q (Stone, IAEA, INDC(NDS)-0833, 2021).", "Spin–orbit coupling is left out, which can move the gradients at and beside Gd and In. In our tests it moved some heavy elements' by next to nothing, and Bi's in Bi₂Se₃ by over half.", "The gradient at Gd is less sure than the known error says: in our tests on three metals, Gd's was 0.4 to 1.6 times the measured one.", "The gradients are those of the magnetic state, whose order, uneven filling of the orbitals or slight distortion can give a site a gradient or an asymmetry that the structure's symmetry forbids. Where it makes a site's atoms differ, the largest is given. An NQR line leaves out the hyperfine field of that order, which would split it.", "The remaining notes are on the crystal's structure and ground state.", "r²SCAN can choose the wrong magnetic order in a metal."], "caution": "Some of these results are doubtful; see the notes after them.", "values": {"sites": {"Gd": {"Vzz_1e21_V_per_m2": -0.17, "asymmetry": 0.0, "isotope": "155Gd", "quadrupole_coupling_size_MHz": 5.18, "highest_NQR_line_MHz": 2.59}, "In": {"Vzz_1e21_V_per_m2": 11.9, "asymmetry": 0.03, "Vzz_axis": "along ⟨100⟩", "isotope": "115In", "quadrupole_coupling_size_MHz": 221, "highest_NQR_line_MHz": 36.9}}}, "structure": {"cell": {"a": 4.632}, "sites": [["Gd", "1a", 0, 0, 0], ["In", "3c", 0, 0.5, 0.5]], "relaxed_in": "r²SCAN", "starting_structure": "a calculated one from the Materials Project"}, "ground_state": {"method": "r²SCAN", "program": "dft", "energy_above_hull_meV_per_atom": 0, "magnetic_order": "antiferromagnetic"}, "notes_on_the_results": {"notes": ["Among the atoms of In, Vzz lies along 3 different directions.", "By Löwdin's projections, In's p orbital along the axis of Vzz holds 0.55 electrons, and the two across it 0.71 each on average. These counts move charge from anions to cations, so they compare only between sites with like neighbours, and to about 0.03 electron. In our tests an imbalance of under 0.2 electron followed the gradient poorly.", "At Gd, a coarser mesh of k-points may change the gradient by up to a quarter, or by 0.04 × 10²¹ V/m² where it is small."]}, "run_times": {"this_property": ["r²SCAN single point with electric field gradients, 2 runs (8 atoms, spin-polarised): 18 s (900 k-points) and 42 s (1,944 k-points) on 16 vCPUs (AMD EPYC).", "r²SCAN single point (8 atoms, 432 k-points, spin-polarised): 34 s on 4 vCPUs (AMD EPYC).", "Together these used 18 vCPU-minutes."]}}